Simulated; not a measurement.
{"material": "Hf0.5Zr0.5O2 with Al on 6.25% of the cation sites, Ge on 3.12% of the cation sites and compensating vacancies on 1.56% of the O sites, stress-free", "series": ["Hf0.5Zr0.5O2 with 2 Al on cation sites, 1 X on cation sites and 1 anion vacancy, in a cell of 32 formula units, stress-free: the element X changes", "Fluorite oxides with 2 Al on cation sites, 1 Ge on cation sites and 1 anion vacancy, in a cell of 32 formula units, stress-free: the host changes", "Hf0.5Zr0.5O2 with 2 X on cation sites, 1 Ge on cation sites and 1 anion vacancy, in a cell of 32 formula units, stress-free: the element X changes", "Hf0.5Zr0.5O2 with 2n Al on cation sites, n Ge on cation sites and n anion vacancies, in a cell of 32 formula units, stress-free: the number n changes"], "method": "Plane-wave PAW DFT in our DFT code, with static nuclei, in a neutral periodic cell of 32 formula units, Zr15Hf14Al2GeO63. Structures were searched with the learned potential PET-MAD, which also proposed the steps, and relaxed on r²SCAN+rVV10's forces at the k-point (¼, ¼, ¼). Values in r²SCAN, PBEsol and LDA are each relaxed again in that functional, on its own lattice, and HSE06's are single points on the r²SCAN+rVV10 structures. Energies, gaps and charges are taken on four k-points that include Γ, after a search for lower electronic states, which also tries spin in the main method, and in the others if the gap is narrow. A gap is between the last filled and the first empty level there, a defect's included. The smooth cutoff is centred at 570 eV, or 510 eV in HSE06. The cell's edges are free and its angles held, but for the monoclinic phase's own. The polar phase's long axis is a, its polar and spacer layers alternate along b, and its polar axis is c. Space groups are those of the pure oxides. Each phase was tested for a plateau by relaxing its atoms further, towards 0.001 eV/Å, and then its cell if they moved, and any fall of over 0.5 meV per formula unit was kept. The cations are in one fixed quasi-random arrangement. Coordinations are Hoppe's effective ones, with their weighted bond lengths. PET-MAD tried each compensating vacancy or guest anion on each site in turn, separately in each stress-free phase. The search for the tetragonal phase leans against forms in which Hf and Zr lose their eighth bond, and of two searches for a sevenfold phase, one that keeps it whole is preferred to one that half collapses. Two cells' levels are lined up by the mean electrostatic potential at their O atoms. There is no vibrational, surface or interface energy.", "known_errors": ["The checks against measurements give mean differences, for r²SCAN+rVV10 unless another method is named. Our marks were set beforehand. A value's is in brackets, and changes between compositions or stresses have to be within 50% of their size, with 80% going the right way.", "The polar phase's lattice constants, against measured ones of HfO2 with Ce, Y or Zr and of ZrO2: 0.6% off on 16 values (mark 1%). This met our marks.", "The HSE06 gap, against a film of Hf0.5Zr0.5O2: 6% too high on 1 value (mark 10%). This met our marks.", "The tetragonal phase's energy over the monoclinic's at 0 K, against the heats of that change in hot HfO2 and ZrO2: 28% too high on 2 values (mark 30%); the change is 98% off. This missed our marks.", "Whether the dopants with which one lab found a high remanent polarisation (Y, La, Sr, Ba, Nd, Sm and Er) favour polar over monoclinic HfO2, at 6.25%, more than those with a low one (Al, Ga, In, Mg, Co and Ni): 42 of 42 pairs go the right way. This met our marks. The order within either group wasn't tested.", "Which way HfO2's phases move with more Y, Sr, Ba, Mg or Ce, against experiment: 5 of 6 go the right way. This met our marks. The wrong one is Mg's.", "Other dopants weren't checked, nor the effects of vacancies or strain.", "VASP's r²SCAN+rVV10 differs by 6% on 23 energies (of 36 meV per formula unit on average).", "In undoped crystals, on 33 energies (of 47 meV per formula unit on average), the differences from the RPA are 6% for r²SCAN+rVV10, 33% for r²SCAN, 13% for PBEsol, 35% for LDA and 50% for HSE06.", "A doped cell's stress-free phases are searched twice, the second time harder. So a lower form may remain.", "Another quasi-random arrangement of the dopants changed 84 energies between phases by 24% on average, and 28 meV per formula unit at most."], "doubts": ["Some of these results are doubtful; see the notes after them."], "energy_over_the_polar_phase_meV_per_formula_unit": {"monoclinic (P2₁/c)": {"r²SCAN+rVV10": -23.6, "r²SCAN": -38.7, "PBEsol": -40.7, "LDA": -27.9, "HSE06": -50.9, "methods_agree_on_the_sign": "yes"}, "antipolar orthorhombic (Pbca)": {"r²SCAN+rVV10": 12.2, "r²SCAN": 18.9, "PBEsol": 12.3, "LDA": 9.8, "HSE06": 23.7, "methods_agree_on_the_sign": "yes"}, "tetragonal (P4₂/nmc)": {"r²SCAN+rVV10": -19.5, "r²SCAN": -19.6, "PBEsol": -16.8, "LDA": -22.0, "HSE06": -22.5, "methods_agree_on_the_sign": "yes"}}, "lowest_of_these": {"r²SCAN+rVV10": "monoclinic", "r²SCAN": "monoclinic", "PBEsol": "monoclinic", "LDA": "monoclinic", "HSE06": "monoclinic"}, "r²SCAN+rVV10_over_the_polar_phase_in_two_other_quasi_random_arrangements_searched_once_meV_per_formula_unit": [{"monoclinic": -41.8, "antipolar": -20.6, "tetragonal": -16.9}, {"monoclinic": -26.9, "antipolar": 5.5, "tetragonal": -26.9}], "changes": {"from": "Hf0.5Zr0.5O2, stress-free", "the monoclinic (P2₁/c) phase's energy over the polar phase's, in meV per formula unit": {"r²SCAN+rVV10": 15.3, "r²SCAN": 17.0, "PBEsol": 15.7, "LDA": 16.3, "HSE06": 14.7, "methods_agree_on_the_sign": "yes"}, "the antipolar orthorhombic (Pbca) phase's energy over the polar phase's, in meV per formula unit": {"r²SCAN+rVV10": 29.0, "r²SCAN": 31.9, "PBEsol": 26.3, "LDA": 25.7, "HSE06": 34.2, "methods_agree_on_the_sign": "yes"}, "the tetragonal (P4₂/nmc) phase's energy over the polar phase's, in meV per formula unit": {"r²SCAN+rVV10": -73.4, "r²SCAN": -76.0, "PBEsol": -67.3, "LDA": -61.2, "HSE06": -76.7, "methods_agree_on_the_sign": "yes"}, "the polar phase's gap, in eV": {"r²SCAN+rVV10": -0.51, "r²SCAN": -0.48, "PBEsol": -0.41, "LDA": -0.43, "HSE06": -0.52, "methods_agree_on_the_sign": "yes"}, "the polar phase's last filled and first empty levels, in eV": {"HSE06": [0.0, -0.52]}}, "phases": {"polar orthorhombic (Pca2₁)": {"search": "PET-MAD relaxed 91 starts, of which 85 kept this phase, and r²SCAN+rVV10 refined 16.", "r²SCAN+rVV10": {"a_b_c_A": [5.249, 5.0, 5.049], "volume_per_cation_site_A3": 33.13, "by_element": {"Al": {"coordination": 5.0, "bond_A": 1.897, "bader_charge_e": 2.59}, "Hf": {"coordination": 6.5, "bond_A": 2.121, "bader_charge_e": 2.73}, "Zr": {"coordination": 6.4, "bond_A": 2.133, "bader_charge_e": 2.69}, "Ge": {"coordination": 5.7, "bond_A": 1.899, "bader_charge_e": 2.56}, "O": {"coordination": 3.2, "bond_A": 2.1, "bader_charge_e": -1.37}}, "mean_anion_shifts_from_fluorite_A": {"tetragonal_along_a": 0.365, "polar_along_c": 0.211, "antipolar_along_c": 0.24}, "rms_shift_from_the_pure_phase_A": 0.21}, "r²SCAN": {"a_b_c_A": [5.272, 5.01, 5.062]}, "PBEsol": {"a_b_c_A": [5.236, 4.997, 5.042]}, "LDA": {"a_b_c_A": [5.184, 4.961, 5.002]}, "gap_eV": {"r²SCAN+rVV10": 4.07, "r²SCAN": 4.1, "PBEsol": 3.62, "LDA": 3.62, "HSE06": 5.2}, "lowest_sites_found": [{"what": "anion vacancy", "bonded_sites": ["Al", "Zr", "Zr"], "nearest_dopant_A": 2.1}]}, "monoclinic (P2₁/c)": {"search": "PET-MAD relaxed 91 starts, of which 91 kept this phase, and r²SCAN+rVV10 refined 18.", "r²SCAN+rVV10": {"a_b_c_A": [5.309, 5.087, 5.134], "angles_deg": [90.0, 90.0, 98.8], "volume_per_cation_site_A3": 34.25, "by_element": {"Al": {"coordination": 5.1, "bond_A": 1.911, "bader_charge_e": 2.59}, "Hf": {"coordination": 6.6, "bond_A": 2.12, "bader_charge_e": 2.72}, "Zr": {"coordination": 6.4, "bond_A": 2.124, "bader_charge_e": 2.68}, "Ge": {"coordination": 5.5, "bond_A": 1.907, "bader_charge_e": 2.54}, "O": {"coordination": 3.3, "bond_A": 2.099, "bader_charge_e": -1.36}}}, "r²SCAN": {"a_b_c_A": [5.326, 5.101, 5.143], "angles_deg": [90.0, 90.0, 98.9]}, "PBEsol": {"a_b_c_A": [5.295, 5.082, 5.14], "angles_deg": [90.0, 90.0, 99.1]}, "LDA": {"a_b_c_A": [5.244, 5.039, 5.105], "angles_deg": [90.0, 90.0, 99.1]}, "gap_eV": {"r²SCAN+rVV10": 4.0, "r²SCAN": 4.07, "PBEsol": 3.57, "LDA": 3.52, "HSE06": 5.12}, "last_filled_and_first_empty_levels'_shifts_from_the_polar_phase_eV": {"HSE06": [0.11, 0.04]}, "lowest_sites_found": [{"what": "anion vacancy", "bonded_sites": ["Al", "Hf", "Zr"], "nearest_dopant_A": 2.1}]}, "antipolar orthorhombic (Pbca)": {"search": "PET-MAD relaxed 91 starts, of which 91 kept this phase, and r²SCAN+rVV10 refined 9.", "r²SCAN+rVV10": {"a_b_c_A": [5.202, 4.996, 5.03], "volume_per_cation_site_A3": 32.69, "by_element": {"Al": {"coordination": 5.7, "bond_A": 1.965, "bader_charge_e": 2.6}, "Hf": {"coordination": 6.6, "bond_A": 2.122, "bader_charge_e": 2.72}, "Zr": {"coordination": 6.7, "bond_A": 2.142, "bader_charge_e": 2.69}, "Ge": {"coordination": 4.9, "bond_A": 1.882, "bader_charge_e": 2.46}, "O": {"coordination": 3.3, "bond_A": 2.108, "bader_charge_e": -1.37}}}, "r²SCAN": {"a_b_c_A": [5.213, 5.01, 5.045]}, "PBEsol": {"a_b_c_A": [5.198, 4.991, 5.025]}, "LDA": {"a_b_c_A": [5.158, 4.951, 4.981]}, "gap_eV": {"r²SCAN+rVV10": 4.12, "r²SCAN": 4.13, "PBEsol": 3.51, "LDA": 3.54, "HSE06": 5.26}, "last_filled_and_first_empty_levels'_shifts_from_the_polar_phase_eV": {"HSE06": [0.07, 0.13]}, "lowest_sites_found": [{"what": "anion vacancy", "bonded_sites": ["Al", "Ge", "Hf", "Hf"], "nearest_dopant_A": 2.2}]}, "tetragonal (P4₂/nmc)": {"search": "PET-MAD relaxed 107 starts, of which 107 kept this phase, and r²SCAN+rVV10 refined 18.", "r²SCAN+rVV10": {"a_b_c_A": [5.192, 5.047, 5.058], "volume_per_cation_site_A3": 33.14, "by_element": {"Al": {"coordination": 4.1, "bond_A": 1.798, "bader_charge_e": 2.58}, "Hf": {"coordination": 6.5, "bond_A": 2.128, "bader_charge_e": 2.73}, "Zr": {"coordination": 6.6, "bond_A": 2.144, "bader_charge_e": 2.69}, "Ge": {"coordination": 4.8, "bond_A": 1.841, "bader_charge_e": 2.53}, "O": {"coordination": 3.1, "bond_A": 2.096, "bader_charge_e": -1.37}}, "rms_shift_from_the_pure_phase_A": 0.33, "share_of_Hf_and_Zr_with_eight_bonds_of_those_that_vacancies_allow": 0.47}, "r²SCAN": {"a_b_c_A": [5.214, 5.058, 5.068]}, "PBEsol": {"a_b_c_A": [5.179, 5.042, 5.055]}, "LDA": {"a_b_c_A": [5.125, 5.002, 5.017]}, "gap_eV": {"r²SCAN+rVV10": 4.42, "r²SCAN": 4.46, "PBEsol": 3.89, "LDA": 3.87, "HSE06": 5.58}, "last_filled_and_first_empty_levels'_shifts_from_the_polar_phase_eV": {"HSE06": [0.02, 0.4]}, "lowest_sites_found": [{"what": "anion vacancy", "bonded_sites": ["Al", "Hf", "Hf", "Zr"], "nearest_dopant_A": 2.1}]}, "non-polar orthorhombic (Pbcn)": {"search": "PET-MAD relaxed 163 starts, of which 80 kept this phase, and r²SCAN+rVV10 refined 13.", "not_found": "In r²SCAN+rVV10 it relaxed to a structure nearer to the polar phase. It ended 0.22 Å rms from the pure polar phase, with 1 atom over 0.7 Å from its sites, and 23% of the way to the Pbcn phase. That end lies at +2.1 meV per formula unit from the polar phase."}}, "r²SCAN+rVV10_structure_of_the_polar_phase": {"cell_A": [[10.498, 0.0, 0.0], [0.0, 10.0, 0.0], [0.0, 0.0, 10.097]], "fractional_positions": {"Al": "0.9963 0.0024 0.0045; 0.5331 0.4953 0.5141", "Hf": "0.0168 0.0081 0.5000; 0.9874 0.2294 0.7584; 0.0074 0.5051 0.5027; 0.9925 0.7555 0.2482; 0.2678 0.2493 0.5021; 0.2605 0.7317 0.4815; 0.4853 0.2618 0.2638; 0.4838 0.2458 0.7531; 0.5275 0.5114 0.9927; 0.4888 0.7368 0.2505; 0.7278 0.0069 0.7525; 0.7646 0.2409 0.0004; 0.7670 0.2392 0.5018; 0.7710 0.7468 0.9988", "Zr": "0.9859 0.2384 0.2463; 0.0191 0.5119 0.0009; 0.9828 0.7477 0.7477; 0.2368 0.0139 0.2426; 0.2472 0.0062 0.7453; 0.2667 0.2588 0.0129; 0.2346 0.5086 0.7392; 0.2753 0.7323 0.0033; 0.5031 0.0074 0.0051; 0.5125 0.0069 0.4947; 0.4796 0.7335 0.7290; 0.7340 0.0107 0.2439; 0.7354 0.5060 0.2566; 0.7383 0.5071 0.7462; 0.7585 0.7423 0.4981", "Ge": "0.2126 0.5017 0.2632", "O": "0.1402 0.1541 0.1317; 0.1147 0.1427 0.3806; 0.1405 0.1450 0.6312; 0.0989 0.0870 0.8828; 0.0710 0.4114 0.1837; 0.1813 0.4115 0.4241; 0.0668 0.4028 0.6760; 0.1818 0.4111 0.9186; 0.1570 0.6279 0.1319; 0.1002 0.6323 0.3712; 0.1339 0.6420 0.6192; 0.1203 0.6614 0.8787; 0.0813 0.9007 0.1311; 0.1676 0.8926 0.3957; 0.0777 0.9044 0.6699; 0.3911 0.1303 0.1323; 0.3621 0.1146 0.3786; 0.3870 0.1058 0.6290; 0.3500 0.1229 0.8804; 0.3159 0.3723 0.1870; 0.4354 0.3563 0.4386; 0.3175 0.3405 0.6793; 0.4350 0.3496 0.9287; 0.4115 0.6324 0.0973; 0.3341 0.6167 0.3308; 0.3918 0.5984 0.5929; 0.3692 0.6076 0.8581; 0.3326 0.8654 0.1496; 0.4223 0.8439 0.4132; 0.3173 0.8391 0.6518; 0.3876 0.8703 0.8911; 0.6375 0.1450 0.1241; 0.6139 0.1461 0.3752; 0.6351 0.1428 0.6265; 0.6024 0.1399 0.8774; 0.5716 0.4111 0.1707; 0.6787 0.4057 0.4348; 0.5680 0.4093 0.6785; 0.6900 0.4092 0.9241; 0.6511 0.6445 0.1275; 0.5962 0.6274 0.3791; 0.6340 0.6355 0.6196; 0.6176 0.6510 0.8707; 0.5706 0.9057 0.1717; 0.6743 0.9037 0.4170; 0.5683 0.9026 0.6670; 0.6695 0.9059 0.9266; 0.8926 0.1010 0.1136; 0.8649 0.1059 0.3720; 0.8885 0.1027 0.6237; 0.8490 0.1164 0.8677; 0.8204 0.3405 0.1762; 0.9286 0.3420 0.4241; 0.8235 0.3381 0.6781; 0.9425 0.3368 0.9337; 0.9006 0.6175 0.1266; 0.8579 0.6115 0.3768; 0.8839 0.6077 0.6257; 0.8695 0.6093 0.8769; 0.8251 0.8470 0.1739; 0.9281 0.8468 0.4228; 0.8161 0.8434 0.6742; 0.9297 0.8591 0.9197"}}, "notes_on_the_results": {"doubts": ["The cell that is listed as tetragonal is so only on average. It has distorted with the cell's own period, and only 47% of the Hf and Zr that could have eight bonds keep them. An undistorted tetragonal phase would lie higher."]}, "run_times": ["one phase's search with PET-MAD, and its r²SCAN+rVV10 relaxations in our DFT code, 20 runs (95 atoms): 464 to 5,105 s each on 8 vCPUs (AMD EPYC, Intel Xeon).", "tighter r²SCAN+rVV10 relaxations of the phases in our DFT code, 12 runs (95 atoms): 95 to 238 s each on 8 vCPUs (Intel Xeon).", "r²SCAN+rVV10 single points in our DFT code, with a search for lower electronic states and Bader charges (95 atoms): 2,630 s on 8 vCPUs (Intel Xeon).", "the phases, bands and saddle relaxed again in r²SCAN, in our DFT code, with steps from PET-MAD (95 atoms): 2,578 s on 8 vCPUs (Intel Xeon).", "tighter r²SCAN relaxations of the phases in our DFT code (95 atoms): 1,087 s on 8 vCPUs (Intel Xeon).", "r²SCAN single points in our DFT code, with a search for lower electronic states (95 atoms): 1,581 s on 8 vCPUs (Intel Xeon).", "the phases, bands and saddle relaxed again in PBEsol, in our DFT code, with steps from PET-MAD (95 atoms): 1,773 s on 8 vCPUs (AMD EPYC).", "tighter PBEsol relaxations of the phases in our DFT code (95 atoms): 692 s on 8 vCPUs (Intel Xeon).", "PBEsol single points in our DFT code, with a search for lower electronic states (95 atoms): 641 s on 8 vCPUs (Intel Xeon).", "the phases, bands and saddle relaxed again in LDA, in our DFT code, with steps from PET-MAD (95 atoms): 2,816 s on 8 vCPUs (Intel Xeon).", "tighter LDA relaxations of the phases in our DFT code (95 atoms): 243 s on 8 vCPUs (Intel Xeon).", "LDA single points in our DFT code, with a search for lower electronic states (95 atoms): 199 s on 8 vCPUs (Intel Xeon).", "HSE06 single points in our DFT code, with a search for lower electronic states, 3 runs (95 atoms): 13 to 65 s each on one H100.", "r²SCAN+rVV10 single points in our DFT code, with a search for lower electronic states, 2 runs (95 atoms): 227 to 591 s each on 8 vCPUs (Intel Xeon)."]}